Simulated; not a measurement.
{"formula": "Ce2Br2Cl3", "space_group": "C2/m", "property": "band gap", "method": {"name": "HSE06, without phonons or spin–orbit coupling", "program": "dft", "known_error": "We have no test on such magnets, and in our tests on 44 magnetic insulators of 3d metals HSE06 missed the measured gap by 0.7 eV on average."}, "notes": ["Whether the gap is direct is judged in the zone of the magnetic cell, which is twice as large as the crystal's primitive cell and folds its bands.", "The remaining notes are on the crystal's structure and ground state.", "r²SCAN+U can choose the wrong magnetic order, or give one to a crystal that really has none."], "structure": {"cell": {"a": 11.225, "b": 4.473, "c": 8.153, "beta": 111.09}, "sites": [["Ce", "4i", 0.3435, 0, 0.7819], ["Br", "4i", 0.3488, 0, 0.1859], ["Cl", "2a", 0, 0, 0], ["Cl", "4i", 0.1307, 0, 0.4376]], "relaxed_in": "r²SCAN+U (U = 1 eV on Ce)", "starting_structure": "a calculated one from the Alexandria database"}, "values": {"band_gap_eV": 1.11, "gap_type": "indirect", "least_direct_gap_eV": 1.15, "sizes_of_the_largest_moments_within_atomic_spheres_μB": {"Ce": 1.28}}, "ground_state": {"method": "r²SCAN+U", "program": "dft", "energy_above_hull_meV_per_atom": 0, "band_gap_eV": 0.43, "magnetic_order": "antiferromagnetic"}, "run_times": {"this_property": ["HSE06 single point with band energies (14 atoms, 24 k-points, bands at 4 k-points, spin-polarised): 33 min on 16 vCPUs (Intel Xeon)."]}}